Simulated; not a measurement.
{"formula": "NiWO4", "space_group": "P2/c", "property": "a calculation that gave no result", "of": {"calculation": "a search for hops in a learned potential", "settings": {"ion": "O", "by": "interstitial"}}, "method": {"name": "a search for hops in a learned potential, for the crystal as relaxed in r²SCAN+U (U = 2.4 eV on Ni and 3 eV on W)", "program": "UPET 0.3.1, and the DFT code"}, "notes": ["The remaining notes are on the crystal's structure and ground state.", "In our tests on oxides of divalent Mn or Ni, the gap in r²SCAN with a U was mostly too narrow, by up to 1.8 eV.", "r²SCAN+U can choose the wrong magnetic order, or give one to a crystal that really has none."], "structure": {"cell": {"a": 4.611, "b": 5.674, "c": 4.918, "beta": 89.97}, "sites": [["Ni", "2e", 0, 0.158, 0.25], ["W", "2f", 0.5, 0.6799, 0.25], ["O", "4g", 0.2421, 0.1227, 0.5967], ["O", "4g", 0.2809, 0.392, 0.068]], "relaxed_in": "r²SCAN+U (U = 2.4 eV on Ni and 3 eV on W)", "starting_structure": "a measured one from the Crystallography Open Database"}, "ground_state": {"method": "r²SCAN+U", "program": "dft", "energy_above_hull_meV_per_atom": 0, "magnetic_order": "antiferromagnetic"}, "notes_on_the_results": {"notes": ["No barrier is given for interstitial O, since the search in the learned potential failed to reach the saddle of a hop that may decide the barrier. So DFT had no sound path to calculate. The search ran in the learned potential PET-OMat, in a supercell of 48 atoms that repeats every 7.5 Å, with the crystal's lattice held. The interstitial and its saddles were then relaxed again in a cell of 288 atoms (15.0 Å), whose energies are given. The potential has no notion of charge. The interstitial can rest in several forms. Form A is at (0.17, 0.23, 0.56), with 1 Ni at 1.92 Å, 1 W at 1.97 Å and 1 O at 1.46 Å. Form B, which is 0.15 eV higher, is at (0.44, 0.04, 0.53), with 1 W at 2.00 Å and 1 O at 1.49 Å. Form C, which is 0.20 eV higher, is a pair of O atoms 1.46 Å apart that share one O1 site. Form D, which is 0.37 eV higher, is at (0.32, 0.25, 0.12), with 1 Ni at 1.92 Å, 1 W at 2.03 Å and 1 O at 1.46 Å. Energies are counted from the interstitial's lowest form. The interstitial's lowest hops are one from form A to form C, in which 2 atoms move together, by 0.85 and 0.81 Å, with its saddle at 0.20 eV; one from form A to form B, of 1.08 Å, at 0.20 eV; one from form B to form C, in which the interstitial only turns in place, 2 atoms moving by 1.02 and 0.81 Å, at 0.24 eV; one from form A to form B, of 2.40 Å, at 1.05 eV; one from form A to form D, of 2.14 Å, at 1.06 eV in the smaller cell. A saddle that is given only for the smaller cell couldn't be followed into the larger. Of 40 candidate hops, 14 were followed to a saddle. As the potential relaxes them, without DFT, the hops that it followed to a saddle cross the crystal along c at 1.06 eV, which is at best an upper limit. That figure doesn't count as a value. Halfway along, and roughly relaxed by the potential in the smaller cell, one hop whose saddle wasn't reached lies at 0.15 eV. The search broke down there, so that is no result. Its band had its highest image at 4.12 eV when given up, which is no result either. Every barrier, place, length and energy here, but the perfect crystal's, comes from structures that the learned potential relaxed and DFT didn't. Fixed settings of the search for hops, unless a run says otherwise: BFGS relaxes the defect's forms to 0.015 eV/Å or for 150 steps, whichever comes first. Each hop is first relaxed halfway along, in up to 5 of the roomiest ways past the atoms in between. Only hops that may bear on a barrier, and a few more, get a band, by one of those ways. Another way gets one only if its middle lies below that band's top, so a lower way can be missed. A band starts with 5 to 9 images between its ends, and has springs of 1 eV/Å² and the improved tangent. FIRE moves it to 0.3 eV/Å or for 25 steps, and then, with its top image climbing and looser limits for the others, to 0.04 eV/Å or for 80 steps. A band that passes a resting place is split there. A top image that hasn't settled is then moved on its own, by BFGS. A hop is given up if its ends relax to other places, if over 0.12 eV/Å is left on its top image, or if an atom jumps over 2.2 Å between images. In a larger cell BFGS relaxes each form and saddle to 0.01 eV/Å or for 110 steps, with a saddle kept from moving along its band. Any band still running 120 minutes into the search is stopped, and so is any relaxation at 180 minutes. Within one search, any second potential only recalculates the energies, with no atom moved, and its figures aren't given here."]}, "run_times": {"this_calculation": ["The learned potential PET-OMat, relaxations and nudged elastic bands for an interstitial's hops, then single points of the smaller cell in MACE-MPA-0 (49 atoms, at least 14 paths, minima and saddles relaxed again with 289 atoms): 54 min on 16 vCPUs (AMD EPYC)."]}}